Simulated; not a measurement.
{"formula": "Be2(BO3)F", "space_group": "R-3c", "property": "Seebeck coefficient against doping and temperature", "of": {"carriers": "holes"}, "method": {"name": "Boltzmann equation at a constant relaxation time, on HSE06's bands with spin–orbit coupling, as our own script fitted them to its levels and r²SCAN's", "program": "The DFT code and BoltzTraP2 26.3.1", "known_error": "In our only tests with gaps over 1 eV in r²SCAN, on three oxides and TiCoSb, whose gaps reach 2.2 eV, it fell short of all 14 measured coefficients, typically by a third. Our checks add no k-points between the lines that a note describes, so a value can occasionally be off by several times what they show, above all where many bands cross near an edge, as in a supercell."}, "notes": ["Each mass is that of one parabolic band with as many holes and the same conductivity or Seebeck coefficient.", "The values without an axis are for grains of all orientations side by side.", "While one sign of carrier conducts, the coefficient depends on how the relaxation time changes with energy, and not on its length. The second set of values has scattering in proportion to the density of states, which in doped crystals missed measurements by more, nearly always falling short, and sometimes had the wrong sign.", "Doping only moves the Fermi level in the static crystal's bands, which is crude at 10²¹ per cm³. Phonon drag and polarons are left out, and whether the crystal can be so doped or so heated isn't calculated.", "The remaining notes are on the crystal's structure and ground state.", "The gap in r²SCAN is typically 20 to 30% too narrow, by our tests."], "caution": "Some of these results are doubtful; see the notes after them.", "values": {"net_doping_per_cm3": [1e+18, 1e+19, 1e+20, 1e+21], "seebeck_coefficient_microvolt_per_K": {"300 K": [657, 459, 266, 105], "600 K": [762, 563, 367, 185], "900 K": [824, 626, 428, 238]}, "seebeck_coefficient_with_scattering_by_density_of_states_microvolt_per_K": {"300 K": [592, 395, 205, 51], "600 K": [686, 488, 292, 110], "900 K": [746, 548, 350, 161]}, "seebeck_coefficient_by_axis_microvolt_per_K": {"a": {"300 K": [659, 462, 268, 109], "600 K": [766, 567, 371, 189], "900 K": [826, 628, 430, 239]}, "c": {"300 K": [641, 443, 248, 74], "600 K": [729, 531, 334, 153], "900 K": [809, 611, 414, 231]}}, "conductivity_over_relaxation_time_1e18_per_ohm_m_s": {"300 K": [0.013, 0.13, 1.3, 11], "600 K": [0.011, 0.11, 1.1, 9.6], "900 K": [0.0086, 0.086, 0.85, 8.0]}, "conductivity_over_relaxation_time_by_axis_1e18_per_ohm_m_s": {"a": {"300 K": [0.017, 0.17, 1.7, 15], "600 K": [0.014, 0.14, 1.4, 13], "900 K": [0.012, 0.12, 1.2, 11]}, "c": {"300 K": [0.0053, 0.053, 0.52, 3.9], "600 K": [0.0035, 0.035, 0.34, 2.8], "900 K": [0.0025, 0.025, 0.25, 2.2]}}, "fermi_level_below_the_valence_band_top_eV": {"300 K": [-0.13, -0.07, 0.0, 0.09], "600 K": [-0.32, -0.21, -0.08, 0.06], "900 K": [-0.55, -0.37, -0.19, 0.0]}, "conductivity_mass_in_electron_masses": {"300 K": [2.2, 2.2, 2.2, 2.5], "600 K": [2.6, 2.6, 2.7, 2.9], "900 K": [3.3, 3.3, 3.3, 3.5]}, "seebeck_mass_in_electron_masses": {"300 K": [3.5, 3.6, 3.6, 3.8], "600 K": [4.0, 4.0, 4.0, 4.2], "900 K": [4.3, 4.3, 4.3, 4.4]}, "highest_power_factor_over_relaxation_time_1e10_W_per_m_K2_s": {"300 K": 13, "600 K": 33, "900 K": 45}, "doping_at_that_power_factor_per_cm3": {"300 K": 6e+20, "600 K": 1e+21, "900 K": 1e+21}, "seebeck_coefficient_at_that_power_factor_microvolt_per_K": {"300 K": 134, "600 K": 185, "900 K": 238}, "gap_of_these_bands_eV": 8.15}, "structure": {"cell": {"a": 4.438, "c": 24.951}, "sites": [["Be", "12c", 0, 0, 0.0629], ["B", "6a", 0, 0, 0.25], ["O", "18e", 0.3087, 0, 0.25], ["F", "6b", 0, 0, 0]], "relaxed_in": "r²SCAN", "starting_structure": "a measured one from the Crystallography Open Database"}, "ground_state": {"method": "r²SCAN", "program": "dft", "energy_above_hull_meV_per_atom": 0, "magnetic_order": "none"}, "notes_on_the_results": {"notes": ["The bands are r²SCAN's, corrected by a fit to HSE06's own levels at 48 k-points. Near the edges the fit misses a point that is left out of it by about 1 meV, on average.", "The bands have a gap of 8.15 eV, against a gap of 6.87 eV in r²SCAN with spin–orbit coupling.", "Within 0.3 eV of their top, the valence bands have maxima at Γ (one valley, shared by 2 bands) and at the zone-boundary point k = (0, 0, 1.5) (one valley, shared by 2 bands, 0.11 eV lower). Here k is in the reciprocal axes of the conventional cell. Valleys with a barrier of under 15 meV between them count as one. Where two bands cross, the interpolation can make the crossing look like a valley.", "The sums count the calculated bands' states within 1.2 eV of the band edges, with BoltzTraP2's limit on the Fermi function's argument (fd._FD_XMAX) set to 60. For the second set, our script finds the mean squared velocity at each energy in bins of 0.005 meV, on up to eight randomly shifted k-meshes.", "BoltzTraP2 interpolated the bands from 426 k-points that symmetry leaves distinct, and misses further points near the edges by about 1 meV. The crystal's lattice planes lie up to 8.3 Å apart, so each k-point near a band edge was put on a line of 16 across the zone, at right angles to those planes. As a check, the sums were repeated with lines of half as many, and with a Fourier series that is smoother from one line to the next, each time with other random shifts. That changes the given tables of Seebeck coefficients and conductivities by 5% or less, with a coefficient's size taken as at least 86 μV/K and at most 500.", "The highest power factor is sought among the dopings of 10¹⁷ to 10²¹ per cm³ that give the coefficient the carriers' own sign, and leave the Fermi level within 0.5 eV of the gap. At 600 and 900 K it is still rising at one of those limits."]}, "run_times": {"this_property": ["r²SCAN+SOC single point with band energies, 3 runs (14 atoms, 64 k-points): from 5 s (bands at 8 k-points) to 8 s (bands at 42 k-points) on 16 vCPUs (AMD EPYC), summing to 19 s.", "r²SCAN+SOC single point with band energies (14 atoms, 64 k-points, bands at 3 k-points): 8 s on 4 vCPUs (AMD EPYC).", "Gaussian-process model of a hybrid's correction to the bands, 3 runs: 1 to 2 s each on 4 vCPUs (AMD EPYC), summing to 5 s.", "HSE06+SOC single point with band energies, 2 runs (14 atoms, 49 k-points, light settings): 48 s (bands at 22 k-points) and 48 s (bands at 18 k-points) on 16 vCPUs (AMD EPYC).", "r²SCAN+SOC single point with band energies, 2 runs (14 atoms, 64 k-points, bands at 180 k-points): 17 to 18 s each on 16 vCPUs (Intel Xeon).", "BoltzTraP2, band interpolation and Boltzmann transport, 3 runs (14 atoms, 10 bands): from 34 s (218 irreducible k-points) to 46 s (426 irreducible k-points) on 4 vCPUs (AMD EPYC), summing to 2.0 min.", "BoltzTraP2, band interpolation and search for valleys (14 atoms, 10 bands, 72 irreducible k-points): 4 s on 4 vCPUs (AMD EPYC).", "Together these used 49 vCPU-minutes."]}}